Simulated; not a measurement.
{"property": "adsorption energy", "adsorbate": "SiCl4", "adsorbate_name": "silicon tetrachloride", "adsorbate_formula": "Cl4Si", "surface": "bare bixbyite Y₂O₃(111)", "series": ["Adsorption of the chlorosilanes on bare bixbyite Y₂O₃(111), changing the number of Cl", "Adsorption of the methylchlorosilanes on bare bixbyite Y₂O₃(111), changing the number of Cl", "Adsorption of the compounds SiX4 on bare bixbyite Y₂O₃(111), changing the ligands", "Adsorption of the compounds MCl4 on bare bixbyite Y₂O₃(111), changing the central atom M", "Adsorption of SiCl4 on bare oxides, changing the oxide", "Adsorption of SiCl4 on bixbyite Y₂O₃(111), changing how the surface is ended"], "definition": "The energy of the slab with one adsorbate, less those of the relaxed clean slab and the free adsorbate, so that a negative one means binding. It has no zero-point, thermal or spin–orbit term.", "method": "Plane-wave PAW DFT, with a dipole correction and Gaussian smearing of 0.01 eV, extrapolated to none. r²SCAN+rVV10 relaxed the slabs at a cutoff of 570 eV with the Γ point. rev-vdW-DF2, RPBE-D3, HSE06-D3 and ωB97M-V are self-consistent single points on those structures, at 510 eV (570 for ωB97M-V). D3 is the dftd3 library's, with zero damping for RPBE and Becke–Johnson damping for HSE06. The free adsorbate is in a box, at Γ. The DFT code's cutoffs are the middle of a smooth edge, and its single points have its search for lower electronic states. The slab's runs have no spin, and that with the adsorbate was tested for a magnetic state.", "slab": "The slab was cut from the bulk crystal, with 3 trilayers, of which the lowest is held. Its back is bare and relaxed. Its cell has 72 O and 48 Y, and one adsorbate on one side, which is 0.52 per nm².", "search": "The learned potential PET-MAD with D3 and another learned potential proposed poses from 208 starts and 48 further moves. DFT took a few steps in 12 trials, and went on to relax 7. The search was for the whole molecule, and didn't look for its reactions, whose products may lie much lower. Starts were put in contact, so a barrier may lie between the gas and a structure here.", "known_errors": "Against 25 measured energies of small molecules on bare MgO, TiO₂ and ZnO, r²SCAN+rVV10 passed our check. It missed them by 0.12 eV on average (20% of their mean), always binding too strongly, and changes between like cases by 0.08 eV (23%). The other methods' errors in the energies were 9% in rev-vdW-DF2, 17% in RPBE-D3, 24% in HSE06-D3 and 19% in ωB97M-V. None of those adsorbates had Cl or Si, so this case counts as unchecked. In 76 adsorptions of molecules on silicon and, less often, its oxide and nitride, mostly weak ones, the mean differences from our values corrected to CCSD(T) were 8% (0.05 eV) for r²SCAN+rVV10, 10% for rev-vdW-DF2, 12% for ωB97M-V, 15% for RPBE-D3 and 17% for HSE06-D3. In 70 random cases, two searches that were at least as thorough as this one differed by over 0.05 eV in five (by up to 1.2 eV, or about 50%), and in a sixth only one of them found a minimum with the molecule whole. So a lower structure is missed in a few per cent or more. In 25 cases, 1.3 to 2 times the area moved the energy by 0.02 eV on average (1%), and 0.19 at most. In 27 cases on nine crystalline faces, a slab half as thick again moved it by 0.01 eV on average (1%) and 0.08 at most, but on rutile TiO₂(110) the thickness moved it by up to 0.3 eV (12%).", "adsorption_energy_eV": {"r²SCAN+rVV10": -0.77, "rev-vdW-DF2": -0.64, "RPBE-D3": -0.56, "HSE06-D3": -0.96, "ωB97M-V": -0.81}, "agreement": "The 5 functionals agree on the sign. They span 0.40 eV, or 52% of r²SCAN+rVV10's value.", "lower_product_from_another_start": {"about": "So in r²SCAN+rVV10 the whole adsorbate is at best metastable. The barrier to this wasn't calculated and may be high, and other products may lie lower.", "binding": "It is split into Cl3Si (bonded to the surface's O) and Cl (bonded to the surface's Y). Within the adsorbate 1 Si–Cl bond opened.", "energy_from_the_same_zero_eV": {"r²SCAN+rVV10": -4.1, "rev-vdW-DF2": -3.67, "RPBE-D3": -3.47, "HSE06-D3": -4.34, "ωB97M-V": -4.31}}, "log10_of_the_desorption_rate_per_s": {"about": "Only an estimate, which takes the binding energy for the barrier. Its prefactor of 1e16 per second is assumed, and could be off by two or three powers of ten. Each 0.1 eV of error in the energy is about another, and r²SCAN+rVV10 mostly binds too strongly, so the true rate is probably higher, and may lie outside the range. A reaction may come first.", "150 °C": {"r²SCAN+rVV10": 7, "range_over_the_functionals": [5, 9]}, "300 °C": {"r²SCAN+rVV10": 9, "range_over_the_functionals": [8, 11]}}, "in_r²SCAN+rVV10": {"geometry": {"about": "A bond here is a distance within 0.4 Å of the sum of two covalent radii, or 0.3 Å with H.", "binding": "3 of its Cl are each bonded to 1 Y of the surface.", "bonds_to_the_surface": {"adsorbate Cl (which had bonds to 1 Si) to surface Y (which had bonds to 5 O)": {"ang": [3.07, 3.11, 3.22], "bond_index_ICOBI": [0.16, 0.14, 0.12]}}, "height_of_its_lowest_Cl_over_the_outermost_O_ang": 1.77, "its_most_changed_bonds_free_and_adsorbed_ang": {"Si–Cl": [[2.022, 2.041], [2.022, 2.009], [2.022, 2.034], [2.022, 2.027]]}, "largest_move_in_the_slab_but_for_H_ang": {"O": 0.02}, "shortest_distance_to_its_periodic_images_ang": 11.66}, "parts_of_the_energy_eV": {"straining_the_slab": 0.01, "straining_the_adsorbate": 0.01, "joining_the_two_in_those_shapes": -0.79}, "rVV10's_term_within_the_whole_eV": -0.36, "bader_charges_e": {"net_on_the_adsorbate's_atoms": -0.02, "at_its_closest_bonds_before_and_after": {"adsorbate Cl (which had bonds to 1 Si)": [-0.76, -0.76], "surface Y (which had bonds to 5 O)": [2.17, 2.17]}}, "dipole_of_the_free_adsorbate_debye": 0.0, "shift_of_the_vacuum_level_on_adsorption_eV": -0.32, "vibrations": {"about": "Harmonic and unscaled. The slab is fixed but for atoms bonded to the adsorbate (unless 6.5 or more times as heavy as their partner), so some modes are partly the slab's. The zero-point change is with all of it fixed. The adsorbed list has only modes with over 12% of their kinetic energy on the adsorbate. Modes against the surface are rough, and those under 100 cm⁻¹ aren't listed.", "free_per_cm": [614, 611, 611, 416, 218, 218, 218, 145, 145], "adsorbed_per_cm": [623, 600, 583, 406, 230, 226, 222, 221, 218, 208, 202, 158, 154], "change_of_zero_point_energy_on_adsorption_eV": 0.02}, "other_relaxed_structures": [{"binding": "2 of its Cl are each bonded to 1 Y of the surface.", "closest_bonds": ["adsorbate Cl (which had bonds to 1 Si) to surface Y (which had bonds to 5 O), 3.17 Å", "adsorbate Cl (which had bonds to 1 Si) to surface Y (which had bonds to 5 O), 3.29 Å"], "energy_from_the_same_zero_eV": -0.75}], "structure": {"about": "In Å, from the slab's nearest atom, with z along the outward normal.", "cell_ang": [[14.966, 0.0, 0.0], [-7.483, 12.961, 0.0], [0.0, 0.0, 29.0]], "adsorbate": ["Si 1.83 0.83 3.77", "Cl 1.68 0.91 5.78", "Cl 1.55 2.71 3.04", "Cl 3.65 0.09 3.27", "Cl 0.38 -0.38 3.03"], "nearest_atoms_of_the_slab": ["Y 0.00 0.00 0.00", "Y 4.18 0.23 0.21", "O -1.72 -1.12 0.79", "Y 2.50 3.22 0.00", "O 4.34 2.31 0.77", "O 6.08 -0.77 0.82", "O 1.99 1.01 -0.13", "O 0.64 4.45 -0.12", "O 0.67 -2.05 -0.55", "O 3.72 -1.92 -0.40"]}}, "orbital_levels_from_the_vacuum_eV": {"about": "A thin slab's edges differ from a thick crystal's, and may be those of either face. An empty level within 1.2 eV of the vacuum is left out.", "r²SCAN+rVV10": {"clean_slab_over_the_whole_zone": {"highest_filled": -5.7, "lowest_empty": -2.19}, "free_adsorbate": {"highest_filled": -8.47, "lowest_empty": -1.39}, "with_the_adsorbate_on_the_mesh": {"highest_filled": -5.38, "lowest_empty": -2.3, "shares_of_those_on_the_adsorbate": [0.0, 0.86]}}, "HSE06": {"clean_slab_over_the_whole_zone": {"highest_filled": -6.37, "lowest_empty": -1.99}, "free_adsorbate": {"highest_filled": -9.15, "lowest_empty": -1.26}, "with_the_adsorbate_on_the_mesh": {"highest_filled": -6.05, "lowest_empty": -2.06, "shares_of_those_on_the_adsorbate": [0.0, 0.84]}}}, "runs_below": "They are those on the slab with its adsorbate, and any that ran out of memory. The references' had like inputs, and are left out with their warnings. The first steps were stopped after six on purpose, which the DFT code can call a failure.", "run_times": ["relaxations with a learned potential, and not DFT (125 atoms): 22 s on one shared H100.", "search for poses with the learned potential PET-MAD-S 1.6.0 and D3 (125 atoms): 1,194 s on 16 vCPUs (AMD EPYC).", "r²SCAN+rVV10 first steps from several poses in the DFT code, 4 runs (125 atoms): 268 to 395 s each on 8 vCPUs (AMD EPYC).", "r²SCAN+rVV10 relaxation, 6 runs (125 atoms): 70 to 845 s each on 8 vCPUs (AMD EPYC).", "r²SCAN+rVV10 forces at displaced structures, for vibrations, in the DFT code (125 atoms): 1,707 s on 8 vCPUs (AMD EPYC).", "r²SCAN+rVV10 single point, 4 runs (125 atoms): 179 to 256 s each on 16 vCPUs (AMD EPYC).", "rev-vdW-DF2 and RPBE single points, 2 runs (125 atoms): 85 to 90 s each on 8 vCPUs (AMD EPYC).", "HSE06 single point, 2 runs (125 atoms): 19 to 20 s each on one H200.", "ωB97M-V single point, 2 runs (125 atoms): 37 to 38 s each on one H200."]}